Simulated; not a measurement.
{"formula": "CaInBr3", "space_group": "Cmcm", "property": "relaxed structure and formation energy", "method": {"name": "r²SCAN+rVV10", "program": "dft", "known_error": "On compounds with a large volume per atom in our tests, it missed measured formation enthalpies by 0.06 eV per atom and volumes by 1.7% on average. Its competing phases and elements may have used any of our builds. Put on one zero, their energies agreed within 0.13 meV per atom in nine of ten, but about one magnetic run in fifty ended in another state."}, "notes": ["A learned potential took the relaxation's first steps, and DFT finished it. No distortion of lower symmetry was looked for, except any that an order of spins or orbitals brings, so the crystal may be unstable against one.", "The hull is built from a list of measured and predicted phases of these elements, in the same method. Most of those were relaxed by a learned potential and then loosely by DFT, which in a few left the potential's cell as it was.", "A label such as Br1 counts that element's sites, in the structure's order.", "The formation energy is relative to fcc Ca, fcc In and solid Br₂.", "The gap of a halide in r²SCAN+rVV10 is typically 25 to 35% too narrow, by our tests."], "values": {"formation_energy_eV_per_atom": -1.678, "energy_above_hull_meV_per_atom": 0, "cohesive_energy_eV_per_atom": 3.54, "band_gap_eV": 3.28, "gap_is_direct": false, "least_direct_gap_eV": 3.54, "density_g_per_cm3": 4.13, "volume_Å3_per_atom": 31.7, "magnetic_order": "none", "dimensions_of_bonding": 3, "is_polar": false, "nearest_neighbours_Å": {"Ca–Br": 2.86, "In–Br": 3.19}, "neighbours": {"Ca": "6 Br (2 at 2.86 and 4 at 2.89 Å) [CaBr₆ octahedron, angles 86 to 94°]", "In": "8 Br (2 at 3.19, 4 at 3.49 and 2 at 3.51 Å)", "Br1": "2 Ca at 2.86 Å (142° apart) and 2 In at 3.19 Å", "Br2": "2 Ca at 2.89 Å (94° apart) and 3 In (2 at 3.49 and 1 at 3.51 Å)"}, "lowest_mixture_of_other_formulas": [{"formula": "CaBr2", "space_group": "R-3m", "share_of_atoms": 0.6, "formation_energy_eV_per_atom": -2.298, "structure_is_from": "Alexandria"}, {"formula": "InBr", "space_group": "Cmcm", "share_of_atoms": 0.4, "formation_energy_eV_per_atom": -0.741, "structure_is_from": "the Materials Project"}], "energy_above_that_mixture_meV_per_atom": -3}, "structure": {"cell": {"a": 4.223, "b": 13.864, "c": 10.828}, "sites": [["Ca", "4a", 0, 0, 0], ["In", "4c", 0, 0.2601, 0.25], ["Br", "4c", 0, 0.9328, 0.25], ["Br", "8f", 0, 0.3626, 0.5469]], "relaxed_in": "r²SCAN+rVV10", "before_relaxation": {"source": "a calculated one from the Materials Project", "space_group": "Cmcm", "cell": {"a": 4.267, "b": 14.115, "c": 10.888}, "sites": [["Ca", "4a", 0, 0, 0], ["In", "4c", 0, 0.2617, 0.25], ["Br", "4c", 0, 0.9313, 0.25], ["Br", "8f", 0, 0.3646, 0.5469]]}}, "notes_on_the_results": {"notes": ["Through its 6 Br, Ca shares edges with 2 Ca and 6 In, and corners with 2 Ca (Ca–Br–Ca 142°) and 4 In. Through its 8 Br, In shares faces with 2 In, edges with 6 Ca and 4 In, and corners with 4 Ca.", "The CaBr₂ in the mixture lies 7 meV per atom below a measured form, which is in space group Pnnm (COD 4031227).", "An estimate puts this formula's other structure higher. It rests on a stored DFT result in the DFT code's r²SCAN, shifted by a fit to the scale of the DFT code's r²SCAN+rVV10. Only the shift depends on a structure that a learned potential relaxed. The nearest is in space group Pnma, and is estimated to lie about 5 meV per atom higher.", "The relaxed crystal is itself among the listed phases, one from the Materials Project, and the Materials Project or the COD lists a sample in its space group.", "No moments survive from a start with parallel spins.", "The band gap is indirect, from Γ to the zone-boundary point k = (0, 1, 0). The least direct gap lies at the zone-boundary point k = (0, 1, 0). Here k is in the reciprocal axes of the conventional cell."]}, "run_times": {"relaxation_and_ground_state": ["r²SCAN+rVV10 single point (10 atoms, 48 k-points, spin-polarised): 10 s on 4 vCPUs (AMD EPYC).", "r²SCAN+rVV10 relaxation, 2 runs (10 atoms): 7 s (144 k-points, 2 steps) and 8 s (48 k-points, 6 steps) on 16 vCPUs (AMD EPYC).", "r²SCAN+rVV10 single point with band energies (10 atoms, 48 k-points, bands at 52 k-points): 10 s on 16 vCPUs (AMD EPYC).", "r²SCAN+rVV10 single point with band energies (10 atoms, 48 k-points, bands at 8 k-points): 9 s on 4 vCPUs (AMD EPYC).", "Together these used 7.9 vCPU-minutes."]}}